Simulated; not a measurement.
{"what": "Modifying a surface, as before an etch: O replaced by 2 F, on bare amorphous HfO₂", "coverage": "6 exchanges in the cell, which is 5.0 per nm²", "series": "The coverage changes, through 1, 3, 6, 9 and 12 in the cell.", "method": "Plane-wave PAW DFT in our DFT code, with a smooth cutoff centred on 570 eV, a Γ-centred 2×2 mesh, a dipole correction, and Gaussian smearing of 0.02 eV, extrapolated to zero. Slabs and gases were relaxed in r²SCAN+rVV10. RPBE, rev-vdW-DF2 and HSE06 are single points on the r²SCAN+rVV10 structures and lattice, and of those only rev-vdW-DF2 has dispersion. The cell keeps the untreated lattice, so a modified layer can be strained. Energies have no zero-point, thermal or spin–orbit terms, and none is a barrier. Each slab's energy had a search for lower electronic states, spin-polarised ones included (a lighter one in HSE06). Each gas is the lowest of a few shapes, in each functional's own lowest spin, which needn't be the measured ground state.", "starting_surface": "Hf₂₈H₆O₅₉, over 119.5 Å². The slab was cut from a glass that the learned potential PET-MAD-S 1.6 quenched from the melt, and that r²SCAN+rVV10 relaxed to zero stress. Its lower part is held, and carries three split water molecules. That potential placed the water, and annealed the slab, and r²SCAN+rVV10 then chose among several forms. This is one patch of 1.2 nm² of one glass, whose sites differ from each other and from other patches'.", "search": "Basin hopping with short anneals, on the learned potentials PET-MAD-XS and PET-MAD-S (1.6), which have no spin, tried 11,725 structures, with the added atoms on the surface, in its bonds and beneath it. From the lowest, 200 more were tried on another learned potential. The lowest structures from other starting surfaces, at a neighbouring coverage (after a further search) and with other added elements were also tried here, first on a learned potential. The surface's own atoms could move, but none was added or lost beyond the exchange, which fixes only the net composition. A structure didn't count if a molecule had come off, if two like added atoms had bonded, if one lay among the held atoms, or if it stood over 6 Å above the starting top. DFT calculated 19 of them and relaxed 12, with PET-MAD-S choosing the optimiser's steps. The lowest in this cell needn't be the real surface's form, nor one that it can reach.", "known_errors": "This surface's values haven't been checked against measurements. On elemental metals, r²SCAN+rVV10 overbound 14 measured adatoms by a mean 12% of their bonds (0.41 eV), and RPBE erred by 5%. Against nine measured enthalpies of reactions among main-group gases, the bare electronic energies were off by a mean 2% (0.16 eV) in r²SCAN+rVV10, 8% in RPBE, 5% in rev-vdW-DF2 and 2% in HSE06. Against four of tungsten's fluorides, which also lack spin–orbit coupling, r²SCAN+rVV10 overbound by a mean 7% (0.9 eV). Removal energies haven't been checked against measurements, and aren't etch rates. They can jump by several eV between coverages, with how well the hole heals. Of about 1,600 whose remaining atoms another calculation also reached, a fifth were over 10% lower with the rest in its lowest known form. RPBE's removal energies can be far below the others'. In one test each on Si, TiN and HfO₂, relaxing the slabs in RPBE at its own volume raised them by 1, 5 and 19% (up to 0.65 eV), which closed under a fifth of that difference. A second search, twice as hard and from another seed, ended over 0.05 eV a cell above or below the first in 3 of 78 plain overlayers, and in 33 of 76 rebuilt layers. Those 33 differed by a median 3% of the mean reaction energy (0.04 eV), and four by over 10%. On the same structures and one k-point, VASP differed from our DFT code by a mean 0.7% in both 173 reaction energies (0.01 eV) and 100 removal energies (0.03 eV). Lower structures can still have been missed. A rebuilt layer's shift of levels depends on the structure that its search ended in, which all the methods share. In 76 such layers a second search moved it by a mean 22% (0.24 eV) in r²SCAN+rVV10, and by up to 2 eV, with a change of sign. It moved 78 plain overlayers' shifts by a mean 4%, and seven of those by 0.05 to 0.5 eV.", "lowest_structure_in_r²SCAN+rVV10": "Back bonds broken in the cell, besides those of the atoms that were exchanged: 1. Added atoms that lie beneath a neighbour: 1. Atoms other than H, N, O, S and halogens that lie over 1.2 Å from the starting places that they best match: 1 Hf (up to 3.5 Å). New bonds among the surface's own atoms: 1 Hf–O.", "reaction_energies_eV (negative is downhill)": [{"reaction": "O(surface) + 2 HF(g) → 2 F(surface) + H₂O(g)", "mean_from_the_starting_surface": {"r²SCAN+rVV10": -2.17, "RPBE": -1.64, "rev-vdW-DF2": -1.92, "HSE06": -1.92}, "methods_on_its_sign": "they agree", "mean_from_3_to_6_in_the_cell": {"r²SCAN+rVV10": -1.86, "RPBE": -1.31, "rev-vdW-DF2": -1.61, "HSE06": -1.57}}, {"reaction": "O(surface) + F₂(g) → 2 F(surface) + 1/2 O₂(g)", "mean_from_the_starting_surface": {"r²SCAN+rVV10": -5.31, "RPBE": -4.68, "rev-vdW-DF2": -4.91, "HSE06": -5.12}, "methods_on_its_sign": "they agree"}], "taking_off_an_atom": {"about": "The energy to take one atom of the surface into the gas, alone or with ligands from within 5 Å. PET-MAD-S ranked up to 12 unlike atoms that have enough within that reach, mostly with only their own and the nearest others, and DFT relaxed what the easiest of those left behind. That had no further search, so each value is an upper bound on its reaction's energy in this cell. A lone atom was taken from a modified site. Bonds and moves are net changes, since a like atom can drop into the hole. Only these products were tried.", "from_this_surface": [{"leaves_as": "HfF₄(g)", "its_unpaired_electrons_in_r²SCAN+rVV10": 0, "energy_eV": {"r²SCAN+rVV10": 3.65, "RPBE": 1.1, "rev-vdW-DF2": 2.84, "HSE06": 2.46}, "methods_on_the_sign": "they agree", "bonds_cut": {"Hf–F": 5}, "its_ligands": "It had 4 of its 4 ligands already.", "atoms_tried": 9, "largest_move_of_the_rest_Å": 1.3}]}, "the_modified_layer": {"about": "All in r²SCAN+rVV10, as means over each group. For the surface's own atoms, two numbers are the values before and after the modification. Bonds are judged by distance. A back bond joins two of the starting surface's atoms, other than H and terminal groups, and counts as broken once it's 25% longer or another atom has gone into it. ICOHP (more negative for a stronger covalent bond, and not a bond energy) and the bond order ICOBI come from our DFT code's own, still provisional projection, and compare only between bonds of the same elements. Bader's charges are left out where their basins are in doubt. Löwdin's depend on the projection, and show only trends.", "added_atoms": [{"atoms": "7 F, bonded to 2 Hf", "height_over_those_Å": 0.8, "Bader_charge_e": -0.76, "Löwdin_charge_e": -0.45, "F–Hf": {"length_Å": 2.119, "range_Å": [2.0, 2.25], "ICOHP_eV": -4.1, "ICOBI": 0.42}}, {"atoms": "4 F, bonded to 1 Hf", "height_over_those_Å": 1.23, "Bader_charge_e": -0.72, "Löwdin_charge_e": -0.45, "F–Hf": {"length_Å": 1.955, "range_Å": [1.88, 2.14], "ICOHP_eV": -6.52, "ICOBI": 0.76}}, {"atoms": "1 F, bonded to 2 Hf, with at least one of those over 0.6 Å above it", "height_over_those_Å": -0.88, "Bader_charge_e": -0.76, "Löwdin_charge_e": -0.46, "F–Hf": {"length_Å": 2.132, "range_Å": [2.03, 2.24], "ICOHP_eV": -3.89, "ICOBI": 0.4}}], "lowest_and_highest_added_atom_over_the_starting_top_Å": [-2.56, 1.74], "mean_distance_to_the_nearest_like_added_atom_Å": {"F": 2.56}, "the_surface's_atoms": [{"atoms": "2 Hf, bonded to 1 F of the added atoms", "rise_Å": 0.04, "Bader_charge_e": [2.7, 2.74], "change_of_Löwdin_charge_e": 0.06, "back_bonds_an_atom": {"before": 6.5, "kept": 5.5, "lost_in_the_exchange": 1.0}, "kept_back_bonds": {"to": "O", "length_Å": [2.127, 2.14], "ICOHP_eV": [-4.62, -4.5], "ICOBI": [0.564, 0.552]}}, {"atoms": "3 Hf, bonded to 2 F of the added atoms", "rise_Å": 0.0, "Bader_charge_e": [2.67, 2.77], "change_of_Löwdin_charge_e": 0.09, "back_bonds_an_atom": {"before": 5.7, "kept": 4.3, "lost_in_the_exchange": 1.3, "new": {"O": 0.3}}, "kept_back_bonds": {"to": "O", "length_Å": [2.162, 2.144], "ICOHP_eV": [-4.47, -4.63], "ICOBI": [0.568, 0.579]}}, {"atoms": "2 Hf, bonded to 3 F of the added atoms", "rise_Å": 0.08, "Bader_charge_e": [2.66, 2.78], "change_of_Löwdin_charge_e": 0.16, "back_bonds_an_atom": {"before": 5.5, "kept": 3.5, "lost_in_the_exchange": 2.0}, "kept_back_bonds": {"to": "O", "length_Å": [2.133, 2.106], "ICOHP_eV": [-4.41, -4.92], "ICOBI": [0.537, 0.621]}}, {"atoms": "1 Hf, bonded to 6 F of the added atoms", "rise_Å": 0.67, "Bader_charge_e": [2.66, 2.9], "change_of_Löwdin_charge_e": 0.35, "back_bonds_an_atom": {"before": 5.0, "kept": 0.0, "broken": 1.0, "lost_in_the_exchange": 4.0}}], "broken_back_bonds_in_the_cell": 1}, "levels_eV": {"about": "The edges are the highest filled and lowest empty levels on the mesh, from the vacuum over the top face. The whole slab's are often states of its untreated back, so the upper half's take only levels with a third or more of their weight above about the starting slab's middle, and can jump by 1 eV or more as a level crosses that share. They are a thin slab's, which may be surface states, and aren't the bulk's ionisation energy or electron affinity.", "edges": {"r²SCAN+rVV10": {"before": {"whole_slab": [-7.07, -2.8], "upper_half": [-7.07, -2.8]}, "after": {"whole_slab": [-7.78, -3.36], "upper_half": [-7.78, -3.36]}}, "HSE06": {"before": {"whole_slab": [-7.76, -2.43], "upper_half": [-7.76, -2.43]}, "after": {"whole_slab": [-8.53, -2.99], "upper_half": [-8.53, -2.99]}}}, "rise_of_the_vacuum_level_over_the_held_atoms'_potential": {"r²SCAN+rVV10": 0.78, "RPBE": 0.77, "rev-vdW-DF2": 0.74, "HSE06": 0.84}}, "other_structures": {"others_that_r²SCAN+rVV10_relaxed_to_within_0.01_to_0.2_eV_a_cell": 4}, "structure": {"about": "Relaxed in r²SCAN+rVV10, in Cartesian Å, and without its 39 deepest atoms.", "cell": [[11.045, 0.0, 0.0], [-0.301, 10.819, 0.0], [0.0, 0.0, 31.0]], "added": ["F 4.91 8.49 14.88", "F 5.41 2.56 13.55", "F 6.80 7.49 13.18", "F 8.18 0.98 13.15", "F 3.32 7.15 12.95", "F 3.11 3.46 12.77", "F 3.36 9.68 12.53", "F 5.99 10.06 12.44", "F 6.11 5.14 12.29", "F 5.37 7.50 11.28", "F 3.41 5.37 10.95", "F 4.39 0.16 10.58"], "others": ["Hf 4.94 8.47 13.01", "Hf 5.16 3.36 11.85", "O 0.95 8.57 11.83", "O 0.96 5.02 11.78", "O 9.46 6.77 11.62", "Hf 1.92 6.84 11.38", "Hf 7.87 0.33 11.37", "Hf 7.41 6.58 11.31", "O 9.54 10.48 11.28", "O 1.58 1.13 11.14", "O 6.51 2.10 11.11", "Hf 1.92 3.20 11.10", "O 7.91 8.61 10.87", "O 8.32 4.69 10.80", "Hf 10.08 8.55 10.74", "Hf 2.19 10.06 10.72", "Hf 10.31 5.11 10.62", "O 3.79 2.78 10.51", "O -0.05 3.11 10.28", "O 8.83 1.74 10.22", "O 2.96 8.10 10.20", "Hf 10.74 1.03 9.99", "O 0.41 6.84 9.93", "O 5.75 4.26 9.75", "O 0.42 9.87 9.72", "O 6.62 10.46 9.63", "Hf 7.51 3.17 9.57", "O 6.91 6.78 9.39", "O 2.03 4.06 9.18", "Hf 7.36 8.72 8.80", "O 9.41 8.13 8.78", "Hf 4.00 3.97 8.78", "Hf 5.22 0.33 8.66", "O 10.30 5.03 8.63", "O 2.79 10.20 8.62", "O 1.02 1.50 8.39", "O 4.21 6.14 8.35", "O 10.00 0.18 8.22", "O 6.85 1.81 8.20", "Hf 3.39 7.98 8.18", "O 5.19 9.05 8.17", "O 4.28 2.08 8.06", "O 7.73 4.50 7.96", "Hf 0.52 3.44 7.92", "Hf -0.15 6.86 7.83", "Hf 0.73 10.25 7.70", "Hf 6.21 5.76 7.69", "O 1.47 8.17 7.66"]}, "run_times": ["r²SCAN+rVV10 relaxation of the starting surface in our DFT code, with other functionals' single points (93 atoms): 1,091 s on 16 vCPUs (AMD EPYC).", "r²SCAN+rVV10 relaxations of a gas in our DFT code, with other functionals' single points, 5 runs (2 to 5 atoms): 143 to 1,851 s each on 8 vCPUs (AMD EPYC).", "relaxations with the treatment undone, on the learned potential PET-MAD-S (1.6): 214 s on 16 vCPUs (Intel Xeon).", "HSE06 single points in our DFT code, from r²SCAN+rVV10's states (93 atoms): 49 s on one H200.", "basin hopping on the learned potentials PET-MAD-XS and PET-MAD-S (1.6), 3 runs (99 atoms): 1,938 to 3,047 s each on 16 vCPUs (AMD EPYC).", "random changes to structures, with no calculation: 6 s on 4 vCPUs (Intel Xeon).", "relaxations with a learned potential, and not DFT, 3 runs (99 atoms): 2 to 13 s each on one shared H100.", "r²SCAN+rVV10 relaxations of a coverage's candidates in our DFT code, with other functionals' single points (99 atoms): 2,121 s on 16 vCPUs (AMD EPYC).", "r²SCAN+rVV10 relaxations of the surfaces that products leave behind, in our DFT code, with other functionals' single points (94 atoms): 621 s on 16 vCPUs (AMD EPYC).", "HSE06 single points in our DFT code, from r²SCAN+rVV10's states (99 atoms): 105 s on one H100."]}